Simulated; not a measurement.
{"formula": "BeS", "space_group": "P6_3mc", "property": "piezoelectric response", "method": {"name": "r²SCAN, from the Berry phases and stresses of strained cells, the Born charges and the vibrations at Γ, at 0 K", "program": "dft", "known_error": "In our tests of r²SCAN on three crystals like wurtzite, d₃₃ was 2 to 20% from the measured one, and a soft crystal's coefficients, or those whose electrons' and atoms' parts largely cancel, can be much further off."}, "notes": ["The coefficients are the independent ones of one domain, in Voigt's notation, with x along a and y in the plane of a and b. e is for a held strain, and d for a free crystal.", "The remaining notes are on the crystal's structure and ground state.", "The gap in r²SCAN is typically 20 to 30% too narrow, by our tests."], "caution": "Some of these results are doubtful; see the notes after them.", "values": {"largest_longitudinal_e_C_per_m2": 0.28, "largest_longitudinal_d_pC_per_N": 1.6, "largest_shear_d_pC_per_N": 2.3, "size_of_hydrostatic_d_pC_per_N": 0.0, "largest_longitudinal_g_mV_m_per_N": 24.5, "largest_thickness_coupling_k2_percent": 0.6, "largest_shear_thickness_coupling_k2_percent": 0.6, "largest_clamped_film_e31f_C_per_m2": 0.21, "largest_harvesting_figure_GPa": 0.7, "e_C_per_m2": {"e15": 0.13, "e31": 0.13, "e33": -0.28}, "d_pC_per_N": {"d15": 2.1, "d31": 0.8, "d33": -1.6}, "elastic_constants_GPa": {"C11": 197, "C12": 56.3, "C13": 38.9, "C33": 216, "C44": 62.0}}, "structure": {"cell": {"a": 3.442, "c": 39.393}, "sites": [["Be", "2a", 0, 0, 0], ["Be", "2a", 0, 0, 0.2141], ["Be", "2b", "1/3", "2/3", 0.0714], ["Be", "2b", "1/3", "2/3", 0.2855], ["Be", "2b", "1/3", "2/3", 0.4286], ["Be", "2b", "1/3", "2/3", 0.6428], ["Be", "2b", "1/3", "2/3", 0.857], ["S", "2a", 0, 0, 0.0535], ["S", "2a", 0, 0, 0.2677], ["S", "2b", "1/3", "2/3", 0.1249], ["S", "2b", "1/3", "2/3", 0.339], ["S", "2b", "1/3", "2/3", 0.4821], ["S", "2b", "1/3", "2/3", 0.6963], ["S", "2b", "1/3", "2/3", 0.9107]], "relaxed_in": "r²SCAN", "starting_structure": "a guess, made by putting other elements into another crystal's structure, and relaxing or resizing it with learned potentials"}, "ground_state": {"method": "r²SCAN", "program": "dft", "energy_above_hull_meV_per_atom": 0, "magnetic_order": "none"}, "notes_on_the_results": {"notes": ["The longitudinal e is largest in size along c, at −0.28 C/m². Of that, −0.79 comes from the electrons with the atoms held, and +0.51 from the atoms' shifts, which follow the vibration at 563 cm⁻¹ (78% Be and 22% S, by kinetic energy).", "A plate's most nearly longitudinal thickness vibration has a coupling k² of up to 0.6%, with the plate's normal along c. Along it, the static permittivity with the cell held is 7.1, and the stiffness against stretching is 216 GPa. A shear thickness vibration's k² is up to 0.6%, with the normal along any direction 32° from c. Its motion is along (x, y, z) = (0.90, 0.00, −0.44) if the normal lies between x and z, with an e of 0.18 C/m² in size and a stiffness at zero field of 78.4 GPa. The static permittivity along that normal is 7.1.", "In a film that its substrate holds in the plane, the transverse coefficient e₃₁,f, which is the charge on its faces for a stretch in the plane, is up to 0.21 C/m² in size, with the film's normal along any direction 62° from c. With that normal, e₃₁,f is −0.21 C/m² for a stretch along (x, y, z) = (−0.47, 0.00, 0.88) if the normal lies between x and z, against +0.03 for one across that. Of the −0.21, −0.63 comes from the electrons with the atoms held, and +0.42 from the atoms' shifts, to which the vibration at 564 cm⁻¹ (78% Be and 22% S, by kinetic energy) gives +0.28. The harvesting figure e₃₁,f²/ε is up to 0.7 GPa, with the normal along any direction 62° from c, where the film's relative permittivity is 7.1.", "In size, the largest longitudinal d is 1.6 pC/N, along c. The largest voltage coefficient g of a plate with electrodes on its faces, which is d over the free crystal's permittivity, both along its normal, is 24.5 mV m/N, along c. The largest shear coefficient of any cut is 2.3 pC/N in size, with the field along any direction 30° from c, and the shear in a plane that contains the field. The hydrostatic coefficient, which is the polarisation that an equal pressure on all sides gives, is 0.0 pC/N in size. For a field along the polar axis, in whichever sense gives the larger result, the least of the three principal strain coefficients is −0.8 pC/N. That is no further from zero than its error of 0.8 pC/N, so its sign isn't settled.", "The electrons' and the atoms' parts largely cancel, so e and the figures that follow from it are rough."]}, "run_times": {"this_property": ["r²SCAN DFPT Γ-point phonons, permittivity and Born charges with their ground state (28 atoms, 49 k-points, further k-points of its own for the field's response): 84 s on 16 vCPUs (AMD EPYC).", "r²SCAN single point with Berry-phase polarisation, 3 runs (28 atoms, 49 k-points): 29 to 33 s each on 4 vCPUs (AMD EPYC), summing to 91 s.", "r²SCAN single point with Berry-phase polarisation, 2 runs (28 atoms, 49 k-points): 24 to 26 s each on 16 vCPUs (AMD EPYC).", "Together these used 42 vCPU-minutes."]}}